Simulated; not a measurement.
{"formula": "MgZnO2", "space_group": "Pna2_1", "property": "Bader charges", "method": {"name": "r²SCAN, with Bader's analysis of the density", "program": "our DFT code", "known_error": "In our tests on over 100 crystals, our DFT code's and VASP's mean charges of an element differed by 0.01 e in the median, and by about 0.3 e at most, in perchlorates, where our DFT code's match a calculation with all the electrons."}, "notes": ["A Bader charge is not an oxidation state: in a salt it's usually smaller, and in an alloy it also counts how the atoms share the space.", "Our own script averages the atoms' charges, and gives any maximum of the density on a bond between two like atoms of a non-metal or metalloid to those atoms.", "The remaining notes are on the crystal's structure and ground state.", "The gap in r²SCAN is typically 20 to 30% too narrow, by our tests."], "structure": {"cell": {"a": 5.644, "b": 6.494, "c": 5.154}, "sites": [["Mg", "4a", 0.0863, 0.1249, 0], ["Zn", "4a", 0.0825, 0.6251, -0.0002], ["O", "4a", 0.083, 0.1232, 0.6164], ["O", "4a", 0.0825, 0.6267, 0.6142]], "relaxed_in": "r²SCAN", "starting_structure": "a calculated one from the Alexandria database"}, "values": {"mean_charges_e": {"Mg": 1.73, "Zn": 1.26, "O": -1.5}, "mean_basin_volumes_Å3": {"Mg": 5.0, "Zn": 10.7, "O": 15.7}}, "ground_state": {"method": "r²SCAN", "program": "our DFT code", "energy_above_hull_meV_per_atom": 52, "magnetic_order": "none"}, "run_times": {"this_property": ["Our DFT code, r²SCAN single point with Bader charges (16 atoms, 200 k-points): 28 s on 4 vCPUs (AMD EPYC)."]}}